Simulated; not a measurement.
{"formula": "HgPuO2(TeO3)2", "space_group": "C2/m", "property": "magnetic ground state among collinear orders", "method": {"name": "r²SCAN+rVV10", "program": "dft", "known_error": "On compounds of Ce, Yb and the actinides in our tests, it told rightly whether a magnet has a net moment or is an antiferromagnet in 29 of 41, and gave moments to 30 of 43 that have no magnetic order."}, "notes": ["The moments are spins alone, and a site's is that within a sphere whose radius is about 0.4 of its atom's shortest bond.", "A label such as O2 counts that element's sites, in the structure's order.", "The values with spin–orbit coupling rest on a further run, with no atom moved and the spins started along c. All the others leave it out. A small change in an actinide's spin doesn't show that the coupling matters little.", "A partly filled 5f shell has several states in r²SCAN, and a calculation can end in one that is up to 0.1 eV per atom above the lowest, with another gap and another ranking of the magnetic orders.", "The moments on plutonium are the spins alone, without the orbital moment, which opposes the spin and is usually as large or larger. The real moments on plutonium, and their order, may be quite different, or they may vanish.", "r²SCAN puts the filled 5f levels of plutonium too high and the empty ones too low, so the real gap may be much wider than r²SCAN's, as it was by 1.5 to 2 eV in our tests of three dioxides.", "With spin–orbit coupling a gap in r²SCAN+rVV10 is usually too narrow, so it needn't be nearer the real one than the gap without."], "caution": "Some of these results are doubtful; see the notes after them.", "structure": {"cell": {"a": 12.564, "b": 5.912, "c": 5.436, "beta": 111.64}, "sites": [["Hg", "2a", 0, 0, 0], ["Pu", "2d", 0, 0.5, 0.5], ["Te", "4i", 0.2141, 0, 0.7028], ["O", "4i", 0.1612, 0, 0.9875], ["O", "4i", 0.4361, 0, 0.152], ["O", "8j", 0.1233, 0.2284, 0.4848]], "relaxed_in": "r²SCAN+rVV10", "starting_structure": "a calculated one from the Alexandria database"}, "values": {"magnetic_order": "antiferromagnetic", "kind_of_order_is_decided_in_this_method": false, "net_moment_μB_per_formula_unit": 0.0, "site_moments_μB": {"Pu": [1.65, -1.65], "O2": [0.09, -0.09]}, "with_spin_orbit": {"sizes_of_spin_moments_μB": {"Pu": 1.54}}, "without_it_on_the_same_k_points": {"sizes_of_spin_moments_μB": {"Pu": 1.65}}, "list_of_orders": [{"order": "the ground state's order (spins opposed in all of the Pu–Pu pairs at 5.44 Å, none at 5.91 Å and all at 6.94 Å)", "energy_meV_per_magnetic_atom": -0.4}, {"order": "spins opposed in all of the Pu–Pu pairs at 5.44 Å, none at 5.91 Å and none at 6.94 Å", "energy_meV_per_magnetic_atom": -0.3}, {"order": "parallel spins", "energy_meV_per_magnetic_atom": 0}, {"order": "spins opposed in none of the Pu–Pu pairs at 5.44 Å, none at 5.91 Å and all at 6.94 Å", "energy_meV_per_magnetic_atom": 0.0}]}, "ground_state": {"method": "r²SCAN+rVV10", "program": "dft", "energy_above_hull_meV_per_atom": 66}, "notes_on_the_results": {"notes": ["By their coarse meshes of k-points, the list's energies can be several meV off.", "The lowest orders that were compared lie within 1 meV per magnetic atom of each other, so in this method the crystal would order only below about 10 K, if at all, unless other pairs of spins couple more strongly.", "The magnetic order is undecided, since the lowest states are too close to rank with confidence. One of them has a net moment of 2.0 μB per formula unit, and the values are for another. Spins are opposed in all of the Pu–Pu pairs at 5.44 Å and in none at 5.91 Å.", "This is the lowest state found from seven collinear starts. The list's distances and energies, per Pu, are from rougher runs with fewer k-points, on the structure relaxed from parallel spins. With the full k-points, and relaxed only where that promised a gain, this state lies 0.4 meV per Pu below parallel spins. Relaxing this order promised next to no gain, so its structure is the one to which the parallel start relaxed. The gap depends on the order: in r²SCAN+rVV10 and on the same k-points, another state, with a net moment of 2.0 μB per formula unit, has a gap that is 0.07 eV narrower. In the rougher runs, an opposed order at +0.4 meV per Pu has a gap in r²SCAN+rVV10 that is 0.12 eV wider than parallel spins'. The list leaves out further states, from +0.1 up."]}}